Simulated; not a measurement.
{"formula": "Tl2S", "space_group": "R3", "property": "relaxed structure and ground state", "method": {"name": "HSEsol", "program": "dft", "in_general": "The crystal is relaxed with density functional theory in a plane-wave PAW code, using HSEsol, a hybrid of PBEsol with a quarter of exact exchange at short range, with spin. DFT starts from a learned potential's guess (PET-MAD or PET-OMat) where that lies near the starting structure, and from the starting structure too where the guess goes far. A few collinear magnetic orders are tried wherever a moment survives, and the relaxation keeps the starting symmetry unless such an order lowers it. All this is at 0 K, for perfectly ordered crystals, without zero-point energy, spin–orbit coupling, a Hubbard U or long-range dispersion forces. Here r²SCAN relaxes each crystal first and searches its magnetic orders. HSEsol then relaxes it again on a coarser k-mesh, and its energy is corrected to the usual mesh by the change that r²SCAN shows between the two. In HSE06, where we tested it, that leaves an error of about 2 meV per atom in an insulator, and up to 20 in a metal. Where both functionals give a crystal no moments and a gap of over 0.15 eV, and r²SCAN shows that the coarser mesh displaces its structure, that is corrected in the same way.", "caveats": ["Spin–orbit coupling, which is left out, may narrow this gap. In our tests on 202 insulators with thallium, pooled over methods from PBE and r²SCAN to hybrids and G₀W₀, it took 0.15 eV off the gap in the median, and up to 1.0.", "HSEsol keeps HSE06's screening length, which HSE06's authors chose partly by its agreement with 13 solids' measured band gaps, and this crystal may have been among them."]}, "structure": {"cell": {"a": 12.086, "c": 18.349}, "sites": [["Tl", "9b", 0.079, 0.873, 0], ["Tl", "9b", 0.0958, 0.5649, 0.9842], ["Tl", "9b", 0.0957, 0.5681, 0.3149], ["Tl", "9b", 0.1978, 0.4281, 0.8467], ["Tl", "9b", 0.2063, 0.0798, 0.8297], ["Tl", "9b", 0.2085, 0.0836, 0.4965], ["S", "3a", 0, 0, 0.1076], ["S", "3a", 0, 0, 0.391], ["S", "3a", 0, 0, 0.7225], ["S", "9b", 0.001, 0.6614, 0.1049], ["S", "9b", 0.0052, 0.3398, 0.7251]], "relaxed_in": "HSEsol", "starting_structure": "a measured one from the Crystallography Open Database", "before_relaxation": {"space_group": "R3", "cell": {"a": 12.15, "c": 18.19}, "sites": [["Tl", "9b", 0.0773, 0.8743, 0], ["Tl", "9b", 0.0935, 0.562, 0.9812], ["Tl", "9b", 0.0948, 0.5679, 0.3122], ["Tl", "9b", 0.1986, 0.426, 0.8494], ["Tl", "9b", 0.2045, 0.0791, 0.8298], ["Tl", "9b", 0.2066, 0.0821, 0.496], ["S", "3a", 0, 0, 0.1146], ["S", "3a", 0, 0, 0.3859], ["S", "3a", 0, 0, 0.7187], ["S", "9b", 0.0025, 0.663, 0.105], ["S", "9b", 0.0099, 0.3425, 0.7248]]}}, "values": {"volume_Å3_per_atom": 28.66, "density_g_per_cm3": 8.51, "formation_energy_eV_per_atom": -0.337, "band_gap_eV": 1.15, "least_direct_gap_eV": 1.41, "magnetic_order": "none"}, "measured": ["Measured at an unlisted temperature: a = 12.150 Å and c = 18.190 Å (Giester et al., Journal of Solid State Chemistry, 2002; COD 9012277). The relaxed volume is 0.2% smaller. In the measured cell, the relaxed fractional coordinates put every atom within 0.14 Å of its measured place."], "notes_on_the_results": {"notes": ["Relaxed Tl₂S: space group R3, 27 atoms in the primitive cell, 28.66 Å³ per atom, 8.51 g/cm³", "Neighbours: Tl1 and Tl5 have 3 S at 2.81 to 2.96 Å and 7 Tl at 3.51 to 3.84 Å. Tl2 and Tl4 have 3 S at 2.84 to 3.01 Å and 4 Tl at 3.52 to 3.68 Å. Tl3 has 3 S (2 at 2.85 and 1 at 3.05 Å) and 5 Tl at 3.51 to 3.67 Å. Tl6 has 3 S (1 at 2.81, 1 at 2.92 and 1 at 2.93 Å) and 3 Tl (1 at 3.63, 1 at 3.67 and 1 at 3.68 Å). S1, S2, S3 and S5 have 6 Tl at 2.81 to 3.01 Å [STl₆ octahedron, angles 72 to 107°]. S4 has 6 Tl at 2.81 to 3.05 Å [STl₆ octahedron, angles 71 to 108°].", "The strongest bonds, judged by their lengths, form layers, and the shortest contact between those is Tl–Tl at 3.55 Å.", "DFT ends in this structure both from the starting structure and from a learned potential's guess. Those two relaxations were in r²SCAN, from whose result HSEsol went on.", "Formation energy: −0.337 eV per atom, from hcp Tl (space group P6_3/mmc) and orthorhombic S₈ (space group Fddd).", "Magnetism: no moments.", "r²SCAN had relaxed the crystal to 30.59 Å³ per atom.", "Band gap (HSEsol): 1.15 eV, indirect, from Γ to the zone-boundary point k = (0, 0.5, 1). The least direct gap is 1.41 eV, at a point near k = (0.1, 0.17, 0.37). Spin–orbit coupling, which is left out, may narrow this gap. In our tests on 202 insulators with thallium, pooled over methods from PBE and r²SCAN to hybrids and G₀W₀, it took 0.15 eV off the gap in the median, and up to 1.0. On this structure r²SCAN's gap is 1.07 eV, and its least direct gap is 1.29 eV. Here k is in the reciprocal axes of the conventional cell."]}, "run_times": {"this_calculation": ["The learned potential PET-MAD, first guess at the structure, which DFT may not use (27 atoms): 13 s on 4 vCPUs (AMD EPYC).", "r²SCAN single point, 3 runs (27 atoms): from 12 s (3×3×3 k-mesh, spin-polarised) to 32 s (4×4×4 k-mesh) on 16 vCPUs, summing to 57 s.", "r²SCAN single point (27 atoms, 9 k-points): 11 s on 4 vCPUs (AMD EPYC).", "r²SCAN relaxation, 5 runs (27 atoms): from 8 s (2×2×2 k-mesh, 6 steps) to 27 s (50 k-points, 6 steps) on 16 vCPUs (AMD EPYC), summing to 89 s.", "HSEsol relaxation (27 atoms, 9 k-points, 7 steps): 18 min on 16 vCPUs (AMD EPYC).", "r²SCAN single point with band energies, 3 runs (27 atoms, 3×3×3 k-mesh): from 18 s (bands at 38 k-points) to 53 s (bands at 39 k-points) on 16 vCPUs, summing to 2.0 min.", "HSEsol single point with band energies (27 atoms, 3×3×3 k-mesh, bands at 2 k-points): 9.7 min on 32 vCPUs (Intel Xeon).", "Together these used 11 vCPU-hours."]}}